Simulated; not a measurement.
{"formula": "Mg2(OH)3Cl", "space_group": "Pnma", "property": "electric field gradients and quadrupole couplings", "method": {"name": "r²SCAN", "program": "dft", "known_error": "In our tests on 74 crystals, 83 quadrupole couplings of various elements lay typically 10% from the measured ones, and within 25% four times in five, though small ones can be far off."}, "notes": ["The gradients are for atoms at rest. Vzz is the tensor's principal value of largest size. A coupling is the size of eQVzz/h, for the isotope's tabulated quadrupole moment Q (Stone, IAEA, INDC(NDS)-0833, 2021). A site's number counts its element's sites in the structure's order.", "Our tests had no ²H. Where water or a CH₃, NH₃ or NH₄ group turns, a measured coupling is an average, and can be far smaller.", "The remaining notes are on the crystal's structure and ground state.", "The gap in r²SCAN is typically 20 to 30% too narrow, by our tests."], "values": {"sites": {"Mg1": {"Vzz_1e21_V_per_m2": 3.51, "asymmetry": 0.22, "isotope": "25Mg", "quadrupole_coupling_size_MHz": 16.9, "highest_NQR_line_MHz": 5.01}, "Mg2": {"Vzz_1e21_V_per_m2": 1.87, "asymmetry": 0.54, "isotope": "25Mg", "quadrupole_coupling_size_MHz": 9.01, "highest_NQR_line_MHz": 2.57}, "O1": {"Vzz_1e21_V_per_m2": 11.8, "asymmetry": 0.1, "isotope": "17O", "quadrupole_coupling_size_MHz": 7.33, "highest_NQR_line_MHz": 2.19}, "O2": {"Vzz_1e21_V_per_m2": 11.8, "asymmetry": 0.05, "isotope": "17O", "quadrupole_coupling_size_MHz": 7.28, "highest_NQR_line_MHz": 2.18}, "H1": {"Vzz_1e21_V_per_m2": 4.39, "asymmetry": 0.01, "isotope": "2H", "quadrupole_coupling_size_MHz": 0.303, "highest_NQR_line_MHz": 0.228}, "H2": {"Vzz_1e21_V_per_m2": 4.36, "asymmetry": 0.01, "isotope": "2H", "quadrupole_coupling_size_MHz": 0.301, "highest_NQR_line_MHz": 0.227}, "Cl": {"Vzz_1e21_V_per_m2": 1.69, "asymmetry": 0.33, "Vzz_axis": "at 42° to the line to its nearest atom, an H", "isotope": "35Cl", "quadrupole_coupling_size_MHz": 3.33, "highest_NQR_line_MHz": 1.69}}}, "structure": {"cell": {"a": 6.229, "b": 6.881, "c": 9.184}, "sites": [["Mg", "4a", 0, 0, 0], ["Mg", "4c", 0.2027, 0.25, 0.2433], ["O", "4c", 0.1793, 0.25, 0.0182], ["O", "8d", 0.0498, 0.5561, 0.7833], ["H", "4c", 0.3161, 0.25, 0.9694], ["H", "8d", 0.066, 0.0553, 0.7208], ["Cl", "4c", 0.1864, 0.25, 0.5361]], "relaxed_in": "r²SCAN", "starting_structure": "a guess, made by putting other elements into another crystal's structure, and relaxing or resizing it with learned potentials"}, "ground_state": {"method": "r²SCAN", "program": "dft", "energy_above_hull_meV_per_atom": 0, "magnetic_order": "none"}, "notes_on_the_results": {"notes": ["By Löwdin's projections, Cl's p orbital along the axis of Vzz holds 1.88 electrons, and the two across it 1.92 each on average. These counts move charge from anions to cations, so they compare only between sites with like neighbours, and to about 0.03 electron. In our tests an imbalance of under 0.2 electron followed the gradient poorly."]}, "run_times": {"this_property": ["r²SCAN single point with electric field gradients (36 atoms, 96 k-points): 8 s on 16 vCPUs (Intel Xeon).", "r²SCAN single point (36 atoms, 96 k-points): 13 s on 16 vCPUs (Intel Xeon).", "Together these used 5.6 vCPU-minutes."]}}